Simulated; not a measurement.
{"formula": "LiTl3Te2S6", "space_group": "C2/m", "property": "orbital make-up of the electronic states", "method": {"name": "r²SCAN, with Löwdin's projections of the states", "program": "our DFT code", "known_error": "In our tests on 61 crystals, our DFT code and VASP agreed within 0.05 eV on a centre and 1 point on a share nine times in ten, but another choice of orbitals often changes a share by 10 to 60% of itself, and typically moves a centre by 0.1 eV, or by 0.3 for an early metal's d and 0.7 for a metal's p."}, "notes": ["Our DFT code projects the states on free atoms' orbitals, made orthogonal by Löwdin's method, and our own script averages over energy, so counts and shares are approximate.", "A shell's centre is the mean energy of the middle 80% of its filled states, over all its element's atoms, and its marks are the means around their 10% and 90% points. Its count includes its share of the bonds, so a formally empty shell has one too.", "Energies are from the valence-band top, and states are counted down to −17 eV. A shell may have gaps between its marks, so its centre is a mean and needn't be a level. Weight in a distant band can pull a mark far out, and the centre too.", "The shares of the highest filled and the lowest empty state are means over any states that are degenerate with them. Those within 0.3 eV can differ, since a flatter band nearby can outweigh that state.", "The rest of the states lies in shells that aren't named, such as most elements' outer s, or in no orbital, as between the atoms. Most metals' empty p shells aren't projected on, so their neighbours' counts and shares take in part of that weight.", "These states are calculated without spin–orbit coupling, which would split Te 5p and Tl 6p, and could mix or swap the make-up of the band edges.", "The remaining notes are on the crystal's structure and ground state.", "The ground state's two gaps alone don't show whether spin–orbit coupling has inverted the bands.", "With spin–orbit coupling a gap in r²SCAN is usually too narrow, unless the bands are inverted, so it needn't be nearer the real one than the gap without."], "caution": "The crystal's structure or ground state is in some doubt; see the notes after the results.", "structure": {"cell": {"a": 6.817, "b": 11.761, "c": 7.676, "beta": 106.51}, "sites": [["Li", "2a", 0, 0, 0], ["Tl", "2d", 0, 0.5, 0.5], ["Tl", "4h", 0, 0.1605, 0.5], ["Te", "4g", 0, 0.3342, 0], ["S", "4i", 0.2743, 0, 0.8116], ["S", "8j", 0.2398, 0.1705, 0.206]], "relaxed_in": "r²SCAN", "starting_structure": "a calculated one from the Alexandria database"}, "values": {"filled_shells": {"Tl 6s": {"electrons_per_atom": 1.8, "centre_eV": -4.72, "lower_mark_eV": -6.4, "upper_mark_eV": -1.1}, "Tl 6p": {"electrons_per_atom": 1.0, "centre_eV": null, "lower_mark_eV": null, "upper_mark_eV": -1.3}, "Te 5s": {"electrons_per_atom": 2.0, "centre_eV": -11.45, "lower_mark_eV": -15.1, "upper_mark_eV": -2.4}, "Te 5p": {"electrons_per_atom": 3.0, "centre_eV": null, "lower_mark_eV": null, "upper_mark_eV": -3.3}, "S 3p": {"electrons_per_atom": 4.6, "centre_eV": -2.67, "lower_mark_eV": -5.8, "upper_mark_eV": -0.9}}, "shares_within_0.3_eV_of_the_valence_band_top_percent": {"S 3p": 68, "Tl 6s": 13, "Te 5s": 10, "Te 5p": 3, "Tl 6p": 3, "the rest": 4}, "shares_within_0.3_eV_of_the_conduction_band_bottom_percent": {"Tl 6p": 48, "Te 5p": 23, "S 3p": 12, "Tl 6s": 1, "the rest": 16}, "shares_of_the_highest_filled_state_percent": {"S 3p": 70, "Tl 6s": 14, "Te 5s": 12, "Tl 6p": 1, "the rest": 3}, "shares_of_the_lowest_empty_state_percent": {"Tl 6p": 56, "Te 5p": 22, "S 3p": 5, "the rest": 18}}, "ground_state": {"method": "r²SCAN", "program": "our DFT code", "energy_above_hull_meV_per_atom": 55, "magnetic_order": "none"}, "notes_on_the_results": {"notes": ["Part of Tl 6p lies far down, among the s bands, which pull its lower mark down to −13.3 eV, and can pull its centre too, which comes out at −5.11 eV, so neither is given as a value.", "Part of Te 5p lies far down, among the s bands, which pull its lower mark down to −11.8 eV, and can pull its centre too, which comes out at −5.41 eV, so neither is given as a value.", "The remaining notes are on the crystal's structure and ground state.", "In r²SCAN, a gap as narrow as this crystal's is often half the real one, or less."]}, "run_times": {"this_property": ["Our DFT code, r²SCAN single point with density of states (12 atoms, 100 k-points, 800-point k-mesh for the density of states): 50 s on 16 vCPUs (Intel Xeon)."]}}